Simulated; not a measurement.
{"formula": "MgIrZn4", "space_group": "P6/mmm", "property": "Mössbauer parameters", "of": {"nucleus": "193Ir"}, "method": {"name": "r²SCAN", "program": "dft", "known_error": "These runs use's own PAW data, which differ from the ground state's."}, "notes": ["Spin–orbit coupling is left out, which can move the gradients at and beside Ir. In our tests it moved some heavy elements' by next to nothing, and Bi's in Bi₂Se₃ by over half."], "values": {"sites": {"Ir": {"isomer_shift_mm_per_s": -0.72, "quadrupole_splitting_mm_per_s": 0.18}}}, "structure": {"cell": {"a": 4.261, "c": 5.509}, "sites": [["Mg", "1a", 0, 0, 0], ["Ir", "1b", 0, 0, 0.5], ["Zn", "4h", "1/3", "2/3", 0.2706]], "relaxed_in": "r²SCAN", "starting_structure": "a calculated one from the Alexandria database"}, "ground_state": {"method": "r²SCAN", "program": "dft", "energy_above_hull_meV_per_atom": 66, "magnetic_order": "none"}, "notes_on_the_results": {"notes": ["The parameters are for atoms at rest. Velocities are for the γ ray of 73 keV. The splitting has the sign of eQVzz, for the ground level's tabulated quadrupole moment Q of +751 mb (Stone, IAEA, INDC(NDS)-0833, 2021).", "At Ir, a coarser mesh of k-points changes the quadrupole splitting by 0.08 mm/s.", "So its gradient, in 10²¹ V/m², isn't given as a value: Vzz = +1.18 along c (towards a neighbouring Mg) and η = 0.", "By Löwdin's projections in the DFT code, Ir's d orbitals hold 8.66 electrons, and dxy + dx²−y² − (dxz + dyz)/2 − dz² is +0.01, with z along the axis of Vzz. These counts move charge from anions to cations, so they compare only between sites with like neighbours, and to about 0.03 electron. A positive imbalance makes Vzz more positive, but uneven p orbitals, which aren't counted, often outweigh it.", "The isomer shift is against Ir metal, from the density at the nucleus by a straight line that is fitted to the measured shifts of 7 sites. So few sites make the known error itself unsure, and five of them are complex ions, which we calculated in salts of our own choice."]}, "run_times": {"this_property": ["r²SCAN single point with electric field gradients (6 atoms, 5,415 k-points): 44 s on 4 vCPUs (Intel Xeon).", "r²SCAN single point with electric field gradients on a coarser k-mesh as a check (6 atoms, 2,700 k-points): 14 s on 4 vCPUs (Intel Xeon).", "r²SCAN single point (6 atoms, 1,296 k-points): 13 s on 4 vCPUs (AMD EPYC).", "Together these used 4.7 vCPU-minutes."]}}